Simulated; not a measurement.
{"series": "Core levels after adsorption of H2O on monoclinic ZrO₂(-111)", "what_changes": "how the surface is ended", "about": "These values are gathered from the members' own records, and the series may have further members that aren't given here. A pair of members is compared in the methods that have both. The methods disagree on it if two put it in opposite orders, each by more than any stated margin, and it's otherwise too close to tell if one is within that margin. Signs are counted likewise. A percentage is null where the mean size is within the margin. Agreement between methods doesn't show that they're right.", "quantities": [{"quantity": "O 1s binding energy from the clean face's vacuum level, in eV", "methods_and_checks": ["Plane-wave PAW DFT in VASP 6.6.1, as the difference of total energies with and without a core hole, corrected on a surface for the hole's periodic images. Each functional takes the same structure, which r²SCAN+rVV10 in our DFT code relaxed, mostly from a learned potential's proposal. Each element's binding energies are tied to one measured line, so the functionals' agreement on their size shows little, and it's their changes between members that test them. The runs have a frozen core, and on our test molecules r²SCAN's 2p shifts of Al, Si, P and S were on average 6 to 7% larger than all-electron PySCF's, by up to 0.6 eV, and some metals' were off by as large a share or more. A small shift whose initial- and final-state parts nearly cancel can be off by a larger one. A member with unlike atoms of an element gives the sort that its note names. Unless the quantity names an element, that atom can be of another element from one member to the next, as the one that binds comes first. Outside metals each face has its own zero, its vacuum level, so a change of binding energy between faces includes that of their potentials, and spectra wouldn't show it as it stands. Members can differ in their site and coverage, and their own records have the known errors."], "members": [{"member": "bare monoclinic ZrO₂(-111)", "note": "1s of O in H2O, bonded to 2 H, and to Zr of the surface; its sort is unchecked against measurements", "r²SCAN": 538.2, "HSE06": 538.21, "PBEsol": 538.16}, {"member": "hydroxylated monoclinic ZrO₂(-111), with 4.5 bridging OH per nm²", "note": "1s of O in H2O, bonded to 2 H, and to Zr of the surface; its sort is unchecked against measurements", "r²SCAN": 537.59, "HSE06": 537.6, "PBEsol": 537.54}], "agreement": {"margin": 0.1, "all methods": {"on_each_member's_sign": {"agree": 2, "disagree": 0}, "on_each_pair's_order": {"agree": 1, "disagree": 0}}, "HSE06 against r²SCAN": {"on_each_member's_sign": {"agree": 2, "disagree": 0}, "on_each_pair's_order": {"agree": 1, "disagree": 0}, "mean_difference": 0.01, "mean_absolute_difference_as_percent_of_the_mean_size": 0.0, "mean_absolute_difference_in_changes_between_members_as_percent_of_their_mean_size": 0.0}, "PBEsol against r²SCAN": {"on_each_member's_sign": {"agree": 2, "disagree": 0}, "on_each_pair's_order": {"agree": 1, "disagree": 0}, "mean_difference": -0.045, "mean_absolute_difference_as_percent_of_the_mean_size": 0.0, "mean_absolute_difference_in_changes_between_members_as_percent_of_their_mean_size": 1.6}}}, {"quantity": "shift from free H2O's O bonded to 2 H, in eV", "methods_and_checks": ["Plane-wave PAW DFT in VASP 6.6.1, as the difference of total energies with and without a core hole, corrected on a surface for the hole's periodic images. Each functional takes the same structure, which r²SCAN+rVV10 in our DFT code relaxed, mostly from a learned potential's proposal. Each element's binding energies are tied to one measured line, so the functionals' agreement on their size shows little, and it's their changes between members that test them. The runs have a frozen core, and on our test molecules r²SCAN's 2p shifts of Al, Si, P and S were on average 6 to 7% larger than all-electron PySCF's, by up to 0.6 eV, and some metals' were off by as large a share or more. A small shift whose initial- and final-state parts nearly cancel can be off by a larger one. A member with unlike atoms of an element gives the sort that its note names. Unless the quantity names an element, that atom can be of another element from one member to the next, as the one that binds comes first. Outside metals each face has its own zero, its vacuum level, so a change of binding energy between faces includes that of their potentials, and spectra wouldn't show it as it stands. Members can differ in their site and coverage, and their own records have the known errors."], "members": [{"member": "bare monoclinic ZrO₂(-111)", "note": "1s of O in H2O, bonded to 2 H, and to Zr of the surface; counted from free H2O's O bonded to 2 H; its sort is unchecked against measurements", "r²SCAN": -1.7, "HSE06": -1.69, "PBEsol": -1.74}, {"member": "hydroxylated monoclinic ZrO₂(-111), with 4.5 bridging OH per nm²", "note": "1s of O in H2O, bonded to 2 H, and to Zr of the surface; counted from free H2O's O bonded to 2 H; its sort is unchecked against measurements", "r²SCAN": -2.31, "HSE06": -2.3, "PBEsol": -2.36}], "agreement": {"margin": 0.1, "all methods": {"on_each_member's_sign": {"agree": 2, "disagree": 0}, "on_each_pair's_order": {"agree": 1, "disagree": 0}}, "HSE06 against r²SCAN": {"on_each_member's_sign": {"agree": 2, "disagree": 0}, "on_each_pair's_order": {"agree": 1, "disagree": 0}, "mean_difference": 0.01, "mean_absolute_difference_as_percent_of_the_mean_size": 0.5, "mean_absolute_difference_in_changes_between_members_as_percent_of_their_mean_size": 0.0}, "PBEsol against r²SCAN": {"on_each_member's_sign": {"agree": 2, "disagree": 0}, "on_each_pair's_order": {"agree": 1, "disagree": 0}, "mean_difference": -0.045, "mean_absolute_difference_as_percent_of_the_mean_size": 2.2, "mean_absolute_difference_in_changes_between_members_as_percent_of_their_mean_size": 1.6}}}, {"quantity": "shift from the substrate's own line, of a surface atom that the species has changed, in eV", "methods_and_checks": ["Plane-wave PAW DFT in VASP 6.6.1, as the difference of total energies with and without a core hole, corrected on a surface for the hole's periodic images. Each functional takes the same structure, which r²SCAN+rVV10 in our DFT code relaxed, mostly from a learned potential's proposal. Each element's binding energies are tied to one measured line, so the functionals' agreement on their size shows little, and it's their changes between members that test them. The runs have a frozen core, and on our test molecules r²SCAN's 2p shifts of Al, Si, P and S were on average 6 to 7% larger than all-electron PySCF's, by up to 0.6 eV, and some metals' were off by as large a share or more. A small shift whose initial- and final-state parts nearly cancel can be off by a larger one. A member with unlike atoms of an element gives the sort that its note names. Unless the quantity names an element, that atom can be of another element from one member to the next, as the one that binds comes first. Outside metals each face has its own zero, its vacuum level, so a change of binding energy between faces includes that of their potentials, and spectra wouldn't show it as it stands. Members can differ in their site and coverage, and their own records have the known errors."], "members": [{"member": "bare monoclinic ZrO₂(-111)", "note": "3d5/2 of surface Zr bonded to 6 O, and to O of the species; its sort is unchecked against measurements", "r²SCAN": 0.08, "HSE06": 0.09, "PBEsol": 0.07}, {"member": "hydroxylated monoclinic ZrO₂(-111), with 4.5 bridging OH per nm²", "note": "3d5/2 of surface Zr bonded to 6 O, and to O of the species; its sort is unchecked against measurements", "r²SCAN": 0.33, "HSE06": 0.36, "PBEsol": 0.31}], "agreement": {"margin": 0.1, "all methods": {"on_each_member's_sign": {"agree": 1, "disagree": 0, "too_close_to_tell": 1}, "on_each_pair's_order": {"agree": 1, "disagree": 0}}, "HSE06 against r²SCAN": {"on_each_member's_sign": {"agree": 1, "disagree": 0, "too_close_to_tell": 1}, "on_each_pair's_order": {"agree": 1, "disagree": 0}, "mean_difference": 0.02, "mean_absolute_difference_as_percent_of_the_mean_size": 9.8, "mean_absolute_difference_in_changes_between_members_as_percent_of_their_mean_size": 8.0}, "PBEsol against r²SCAN": {"on_each_member's_sign": {"agree": 1, "disagree": 0, "too_close_to_tell": 1}, "on_each_pair's_order": {"agree": 1, "disagree": 0}, "mean_difference": -0.015, "mean_absolute_difference_as_percent_of_the_mean_size": 7.3, "mean_absolute_difference_in_changes_between_members_as_percent_of_their_mean_size": 4.0}}}]}